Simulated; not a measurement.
{"step": "Al(N(CH3)2)3* → Al(N(CH3)2)2* + N(CH3)2*", "covered_by": "Me-amd*, 4 in the cell, or 2.4 a nm²", "abbreviations": {"Me-amd": "N,N'-dimethylacetamidinate, C4H9N2"}, "face": "NiAl(110)", "about": "Part of a network of reactions for the thermal atomic layer deposition of NiAl on itself. The slab was cut from the crystal at rev-vdW-DF2's lattice (a = 2.881 Å), and is 6.2 Å thick, with its lowest 50% of atoms held and Al and Ni outermost. In rev-vdW-DF2 it had the lowest surface energy of 8 endings of 5 low-index faces that aren't polar, each in its smallest cell, at chemical potentials midway between those of the film's equilibria with its two neighbouring solids. In rev-vdW-DF2's tests of this slab with Cl, CO and an adatom, a finer k-mesh than the energies' moved an energy of adsorption by up to 0.02 eV (1.2%), a wider cell (where the site was the same) by 0.01 eV (1.1%), and more held layers by 0.04 eV (2.9%), where the percentages are of those energies' mean size.", "method": "Plane-wave PAW DFT in our DFT code. rev-vdW-DF2 made the structures and vibrations, from starts that learned potentials proposed, and r²SCAN+rVV10, optB88-vdW and RPBE are single points on those structures. optB88-vdW is close kin to rev-vdW-DF2, so their agreement shows little. RPBE has no dispersion, so it binds large fragments too weakly, to the slab and to each other. A star marks what is adsorbed. Energies are electronic, with no zero-point energy unless they say so. PET-MAD ran with D3 dispersion. The slab is Al56Ni56, with its lowest 56 atoms held, in a cell of 1.64 nm² by 25 Å, with a dipole correction. Its k-mesh is 2×2 shifted for structures and 3×3 for energies, which are extrapolated from a Gaussian smearing of 0.2 eV. Each energy had a search for lower electronic states. rev-vdW-DF2's also tested for a magnet, and the other methods have spin only where it found one. In a bond or a structure the slab's atoms are marked (s) and the layer's (l), and z is from the slab's highest atom under the layer alone. Atoms count as bonded within 1.22 times the sum of their covalent radii plus 0.1 Å, and hollows of different stacking aren't told apart. Wavenumbers are with the slab held still, so by the reduced mass the stretch of a bond to one of its atoms is too low, by up to about half where that atom is much the lighter. The layer is held still too, so the stretch of a heavy atom's bond to one of its light atoms can be several times too low. The layer's copies are spectators, and whatever the equation names is added to them. Every structure has that same count, which stay whole on the slab but are arranged anew, and its energy is taken against the layer alone, as its own search arranged it, which needn't be the lowest way. What is added can squeeze the spectators into the rest of a small cell, which can cost more than on a wide face at this coverage. Only a metal atom that is added, bare or in a complex, may bond to spectators, and not if one of its ligands is their like. Any other bond to one counts as another species, and so as another step. Whether such a layer would form, or last at a process's temperature, isn't tested here. Each reactant and product is at its lowest found, in a cell of its own with the whole layer. But Al(N(CH3)2)3* was sought by landing the free molecule, so a lower form may lie behind a barrier. A path may pass through such a form, and the values still count from the given one.", "the_layer_alone_in_rev-vdW-DF2": {"copies_by_their_bonds": {"N to 1 Al (×2)": 4}}, "search": "The learned potential PET-MAD began 18 scans and 40 guesses with the bonds half made, tried tops in 80 further arrangements of the spectators, and refined the lowest. DFT tried 3 of its lowest paths, and a lower one may exist. Moves between sites, of the spectators too, are taken to be faster than the step.", "known_errors": ["Against 15 barriers of small molecules on Ru, Rh, Ir and NiAl, derived from measurements (three are those of functionals that match molecular beams, one of them RPBE), the mean absolute error was 0.41 eV (46% of the mean size) in rev-vdW-DF2, 0.50 (55%) in r²SCAN+rVV10, 0.35 (39%) in optB88-vdW and 0.16 (18%) in RPBE. On average rev-vdW-DF2 put the 7 from the gas 0.56 eV (77%) too low, the 5 splittings on the surface 0.29 eV (31%) too low and the 3 recombinations 0.28 eV (22%) too high. In rev-vdW-DF2, 29 differences between them of over 0.2 eV (0.87 on average) were 58% off, and 86% had the right sign. So rev-vdW-DF2 missed our pass mark (0.2 eV and 25%, with differences under 50% off and 85% right in sign). RPBE met it. Trends between faces are barely tested. No measured case had a halogen, a precursor or a large ligand, or was on Mo or a silicide.", "In all 26 whole reactions that were checked against tabulated enthalpies (of metal halides, carbonyls and RuO₄), all four methods put the way from the gaseous precursor to the film too far uphill, by a mean 1.6 to 1.9 eV a molecule (47% to 57% of the mean size). Their spread doesn't show this error, and how it's shared among the steps is unknown.", "That check is of clean faces. Among spectators only two values were checked, water's binding among O on Ru and CO's barrier to burning among O on Rh (with 0.44 of a layer, against the measured 0.5), and the mean absolute error was 0.18 eV (20% of the mean size) in rev-vdW-DF2, 0.33 (37%) in r²SCAN+rVV10, 0.18 (21%) in optB88-vdW and 0.27 (30%) in RPBE. These are too few for a pass.", "A lower arrangement may exist. A fragment that is no step's reactant has seldom had such a start.", "Of 161 random states and tops on covered faces, a search twice as long from another seed found one lower by over 0.1 eV for 29 (18%), by 1.12 eV at most, and only a higher one for 25. It found one for 1 of the 2 that had none.", "In 14 random cases with no spin in the narrower cells, VASP's r²SCAN+rVV10 gave the saddles' heights over their two ends within 0.008 eV of this program's on average (1.0% of their mean size), and 0.04 eV at worst."], "outcome": "The top is a saddle that was converged on DFT's forces, with a negative curvature along its mode. DFT relaxations from its two sides gave the structures before and after it. Those could stop at 0.05 eV/Å, so either may be a shelf and no true minimum.", "top_above_the_reactants_eV": {"covered": {"rev-vdW-DF2": 0.95, "r²SCAN+rVV10": 0.9, "optB88-vdW": 1.02, "RPBE": 1.09, "range": "0.19 eV, 19% of their mean size (0.12 eV without RPBE)"}, "clean": {"rev-vdW-DF2": 0.69, "r²SCAN+rVV10": 0.75, "optB88-vdW": 0.71, "RPBE": 0.64}}, "top_above_the_free_molecule_eV": {"covered": {"rev-vdW-DF2": -0.46, "r²SCAN+rVV10": -0.96, "optB88-vdW": -0.52, "RPBE": 3.64, "range": "4.60 eV, 330% of their mean size (0.50 eV without RPBE)", "signs": "differ, but only by RPBE's"}, "clean": {"rev-vdW-DF2": -1.88, "r²SCAN+rVV10": -2.01, "optB88-vdW": -1.98, "RPBE": -0.11}}, "rise_of_the_top_from_the_clean_face_eV": {"rev-vdW-DF2": 1.42, "r²SCAN+rVV10": 1.05, "optB88-vdW": 1.45, "RPBE": 3.75, "range": "2.70 eV, 141% of their mean size (0.40 eV without RPBE)", "signs": "agree"}, "rates": {"about": "By transition-state theory, at kT/h over the highest in free energy of the top and the two sides, with no tunnelling, diffusion or count of equivalent paths. Where two fragments meet, a constant is per site, and is to be multiplied by both coverages. The adsorbate's atoms vibrate harmonically on a rigid slab, with imaginary modes and those under 50 cm⁻¹ raised to that, which understates the entropy of what is loosely bound. They leave out the layer's own vibrations and the entropy of its arrangements. The products apart have no energy here, so no rise to them is counted.", "°C": [200, 300, 400], "forward": {"rev-vdW-DF2_zero_point_change_to_the_top_eV": -0.03, "rev-vdW-DF2_prefactor_over_the_top_at_300_°C_per_s": "7.4e+12", "log10_rate_constant_per_s": {"rev-vdW-DF2": [3.1, 4.8, 6.0], "r²SCAN+rVV10": [3.6, 5.2, 6.4], "optB88-vdW": [2.3, 4.2, 5.5], "RPBE": [1.6, 3.6, 5.0], "range": [2.0, 1.6, 1.4], "range_without_RPBE": [1.3, 1.0, 0.9]}}, "from_the_gas": {"about": "Of an ideal gas that is trapped at every collision, and then either leaves or takes this step, on 15 sites a nm². It assumes a free way to where the path begins, which may be a ready hole in the layer, so the real chance may be orders of magnitude lower.", "collisions_per_site_and_s_at_10_Pa": [6400.0, 5800.0, 5400.0], "log10_chance_per_collision_if_the_way_in_is_free": {"rev-vdW-DF2": [-3.9, -4.6, -5.0], "r²SCAN+rVV10": [0.0, -0.4, -1.3], "optB88-vdW": [-3.2, -4.0, -4.5], "RPBE": [-47.5, -40.6, -35.7], "range": [47.5, 40.2, 34.4], "range_without_RPBE": [3.9, 4.2, 3.7]}}}, "in_rev-vdW-DF2": {"apart": {"Al(N(CH3)2)3*": "Al to 2 Al and 1 Ni; N to 1 Al (×2)"}, "along_the_path": {"before": {"eV_against_the_top_on_the_structures_mesh": -0.93, "parting_Al1–N6_Å": 1.99, "bonded": "Al to 2 Al and 1 Ni; N to 1 Al (×2)"}, "top": {"eV_against_the_top_on_the_structures_mesh": 0.0, "parting_Al1–N6_Å": 3.36, "bonded": "Al to 2 Al and 1 Ni; N to 1 Al (×2)"}, "after": {"eV_against_the_top_on_the_structures_mesh": 0.0, "parting_Al1–N6_Å": 3.46, "bonded": "Al to 2 Al and 1 Ni; N to 1 Al (×2)"}}, "at_the_top": {"bonds_to_the_slab_Å": {"Al1–Ni(s)": [2.27], "Al1–Al(s)": [2.78, 3.09], "N6–Al(s)": [1.93], "N15–Al(s)": [2.12]}, "own_bonds_Å": {"C2–N6": 1.46, "N6–C7": 1.46, "Al1–N15": 1.92, "C11–N15": 1.46, "N15–C16": 1.47, "Al1–N24": 1.82, "C20–N24": 1.45, "N24–C25": 1.44}, "bader_charge_e": -0.45, "bader_charges_e": {"Al1": 2.02, "C2": 0.32, "N6": -1.29, "C7": 0.31, "C11": 0.3, "N15": -1.49, "C16": 0.29, "C20": 0.36, "N24": -1.39, "C25": 0.35}, "work_function_eV": {"the_layer_alone": 2.75, "with_it": 2.75}, "wavenumbers_cm-1": "66 90 101 108 120 122 131 156 180 195 197 209 225 237 247 260 273 279 287 297 310 316 321 373 377 395 438 509 545 626 912 925 990 1028 1041 1068 1070 1087 1093 1109 1114 1129 1136 1139 1184 1200 1227 1255 1372 1377 1390 1393 1401 1403 1409 1413 1417 1424 1426 1431 1435 1438 1446 1454 1455 1466 2808 2824 2828 2832 2843 2864 2867 2883 2896 2915 2918 2944 2948 2962 2975 2978 3019 3025", "to_the_nearest_spectators_Å": ["H5–H(l) 2.12", "C25–H(l) 2.42", "H19–C(l) 2.43"], "structure_Å": "Al1 0.00 0.00 1.80; C2 3.31 -0.42 2.47; H3 3.66 0.46 1.92; H4 2.42 -0.10 3.07; H5 4.08 -0.72 3.21; N6 2.98 -1.54 1.59; C7 2.55 -2.64 2.45; H8 3.38 -2.97 3.11; H9 2.22 -3.50 1.84; H10 1.71 -2.33 3.10; C11 1.11 2.67 2.62; H12 1.23 2.52 3.71; H13 0.94 3.75 2.44; H14 2.05 2.39 2.12; N15 -0.01 1.90 2.09; C16 -1.23 2.28 2.82; H17 -1.51 3.32 2.57; H18 -1.08 2.19 3.91; H19 -2.05 1.62 2.52; C20 0.19 -0.21 4.71; H21 0.68 0.77 4.59; H22 -0.65 -0.07 5.42; H23 0.92 -0.89 5.20; N24 -0.27 -0.73 3.44; C25 -0.88 -2.02 3.60; H26 -1.73 -1.99 4.31; H27 -1.26 -2.38 2.63; H28 -0.17 -2.79 3.99; Al(s) 2.06 -1.31 -0.09; Al(s) -0.23 2.10 -0.02; Ni(s) -0.23 -0.50 -0.40; H(l) 5.37 -2.06 2.19; H(l) -1.80 -4.26 3.60; C(l) -4.39 2.24 2.36"}}, "notes": ["In RPBE the reactant lies above the free molecule at this structure, so barriers and rates from that state mean little there."], "doubts": ["The barrier to getting through the layer from the gas has no estimate here, and may be what limits this step.", "Some of these results are doubtful; see the notes after them."], "notes_on_the_results": {"doubts": ["On a rigid slab the saddle has no imaginary mode, so its lowest one is left out of the rates."]}, "run_times": ["a search for a fragment's layers with the learned potential PET-MAD (232 atoms): 5,653 s on 16 vCPUs (AMD EPYC).", "anneals by molecular dynamics, and relaxations with a learned potential, and not DFT (172 atoms): 41 s on one shared H100.", "relaxations with a learned potential, and not DFT (172 atoms): 1 s on one shared H100.", "rev-vdW-DF2 relaxation of a slab in our DFT code, 4 runs (172 atoms): 333 to 563 s each on 16 vCPUs (AMD EPYC).", "rev-vdW-DF2 single point on a slab in our DFT code, with a search for lower electronic states, 3 runs (172 to 200 atoms): 48 to 621 s each on 16 vCPUs (AMD EPYC).", "a search for a fragment's poses with the learned potential PET-MAD (140 atoms): 2,565 s on 16 vCPUs (AMD EPYC).", "a search for a step's saddles with the learned potential PET-MAD, 2 runs (140 to 200 atoms): 1,501 to 3,278 s each on 16 vCPUs (AMD EPYC).", "a search for a fragment's poses among spectators with the learned potential PET-MAD (200 atoms): 3,682 s on 16 vCPUs (Intel Xeon).", "rev-vdW-DF2 search for a saddle and its ends in our DFT code, with the learned potential PET-MAD choosing the steps (200 atoms): 3,398 s on 16 vCPUs (Intel Xeon).", "r²SCAN+rVV10 single point on a slab in our DFT code, with a search for lower electronic states, 2 runs (172 to 200 atoms): 440 to 578 s each on 16 vCPUs (AMD EPYC, Intel Xeon).", "optB88-vdW single point on a slab in our DFT code, with a search for lower electronic states, 2 runs (172 to 200 atoms): 153 to 272 s each on 16 vCPUs (AMD EPYC, Intel Xeon).", "RPBE single point on a slab in our DFT code, with a search for lower electronic states, 2 runs (172 to 200 atoms): 103 to 236 s each on 16 vCPUs (AMD EPYC, Intel Xeon).", "rev-vdW-DF2 force constants of an adsorbate by finite differences in our DFT code, 5 runs (200 atoms): 966 to 2,403 s each on 16 vCPUs (AMD EPYC, Intel Xeon)."]}